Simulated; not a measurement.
{"formula": "Hg3BeTe4", "space_group": "P-43m", "property": "effective masses", "method": {"name": "r²SCAN+rVV10 without spin–orbit coupling or phonons, as the bare bands' conductivity masses, averaged over each edge's carriers at 300 K", "program": "The DFT code and BoltzTraP2 26.3.1", "known_error": "In our tests against HSE06 with spin–orbit coupling, r²SCAN's mean masses were 8% off for the electrons of 12 semiconductors and 13% off for the holes of nine, which were mostly too light."}, "notes": ["The distance to the next band is the least at one k-point, among the states within 0.1 eV of the edge.", "A density-of-states mass gives the effective density of states at 300 K, and can lie under the conductivity mass where a band isn't parabolic.", "Spin–orbit coupling on its heavy atoms can change the masses markedly.", "Spin–orbit coupling splits a degenerate valence top, and in our tests on nine cubic crystals made the holes' density-of-states mass 1.8 times lighter.", "The remaining notes are on the crystal's structure and ground state.", "The ground state's two gaps alone don't show whether spin–orbit coupling has inverted the bands.", "Without spin–orbit coupling, a narrow gap in r²SCAN+rVV10 of a compound of Sb, Te, Hg or Tl can be too wide as well as too narrow.", "With spin–orbit coupling a gap in r²SCAN+rVV10 is usually too narrow, unless the bands are inverted, so it needn't be nearer the real one than the gap without."], "structure": {"cell": {"a": 6.295}, "sites": [["Hg", "3c", 0, 0.5, 0.5], ["Be", "1a", 0, 0, 0], ["Te", "4e", 0.227, 0.227, 0.227]], "relaxed_in": "r²SCAN+rVV10", "starting_structure": "a calculated one, made by putting other elements into a structure from the Materials Project or the Crystallography Open Database and relaxing it with the learned potential PET-OMat"}, "values": {"electron_mass_mₑ": 0.057, "electron_density_of_states_mass_mₑ": 0.052, "effective_density_of_conduction_states_at_300_K_per_cm3": 2.9e+17, "conduction_bottom_at": "Γ", "distance_to_the_next_conduction_band_eV": 1.02, "hole_mass_mₑ": 0.68, "hole_density_of_states_mass_mₑ": 2.7, "effective_density_of_valence_states_at_300_K_per_cm3": 1.1e+20, "valence_top_at": "Γ", "distance_to_the_next_valence_band_eV": 0.0}, "ground_state": {"method": "r²SCAN+rVV10", "program": "dft", "energy_above_hull_meV_per_atom": 28, "magnetic_order": "none"}, "notes_on_the_results": {"notes": ["Three bands meet at the valence top."]}, "run_times": {"this_property": ["r²SCAN+rVV10 single point with band energies, 2 runs (8 atoms, 5×5×5 k-mesh): 12 s (bands at 1 k-point) and 17 s (bands at 19 k-points) on 4 vCPUs (Intel Xeon).", "r²SCAN+rVV10 single point with band energies, 5 runs (8 atoms, 5×5×5 k-mesh): from 11 s (bands at 94 k-points) to 14 s (bands at 320 k-points) on 16 vCPUs (AMD EPYC), summing to 61 s.", "BoltzTraP2, band interpolation and Boltzmann transport (8 atoms, 4 bands, 573 irreducible k-points): 9 s on 4 vCPUs (Intel Xeon).", "Together these used 19 vCPU-minutes."]}}